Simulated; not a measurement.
{"formula": "RhTeS", "space_group": "P2_1/c", "property": "electric field gradients and quadrupole couplings", "method": {"name": "r²SCAN", "program": "dft", "known_error": "In our tests on 74 crystals, 83 quadrupole couplings of various elements lay typically 10% from the measured ones, and within 25% four times in five, though small ones can be far off."}, "notes": ["The gradients are for atoms at rest. Vzz is the tensor's principal value of largest size. A coupling is the size of eQVzz/h, for the isotope's tabulated quadrupole moment Q (Stone, IAEA, INDC(NDS)-0833, 2021).", "Spin–orbit coupling is left out, which can move the gradients at and beside Te. In our tests it moved some heavy elements' by next to nothing, and Bi's in Bi₂Se₃ by over half."], "caution": "Some of these results are doubtful; see the notes after them.", "values": {"sites": {"Rh": {"Vzz_1e21_V_per_m2": 4.54, "asymmetry": 0.54}, "Te": {"Vzz_1e21_V_per_m2": 27.6, "asymmetry": 0.61}, "S": {"Vzz_1e21_V_per_m2": 5.43, "asymmetry": 0.53, "Vzz_axis": "at 83° to its shortest bond (to Rh)", "isotope": "33S", "quadrupole_coupling_size_MHz": 9.11, "highest_NQR_line_MHz": 4.77}}}, "structure": {"cell": {"a": 6.523, "b": 6.035, "c": 6.373, "beta": 106.83}, "sites": [["Rh", "4e", 0.2295, 0.0169, 0.2461], ["Te", "4e", 0.3558, 0.6245, 0.1558], ["S", "4e", 0.1318, 0.1285, 0.8643]], "relaxed_in": "r²SCAN", "starting_structure": "a calculated one from the Alexandria database"}, "ground_state": {"method": "r²SCAN", "program": "dft", "energy_above_hull_meV_per_atom": 106, "magnetic_order": "none"}, "notes_on_the_results": {"notes": ["By Löwdin's projections, S's p orbital along the axis of Vzz holds 1.37 electrons, and the two across it 1.51 each on average. These counts move charge from anions to cations, so they compare only between sites with like neighbours, and to about 0.03 electron. In our tests an imbalance of under 0.2 electron followed the gradient poorly.", "At Rh and Te, a coarser mesh of k-points may change the gradient by up to a quarter, or by 0.04 × 10²¹ V/m² where it is small."]}, "run_times": {"this_property": ["r²SCAN single point with electric field gradients, 2 runs (12 atoms): 21 s (392 k-points) and 23 s (780 k-points) on 16 vCPUs (Intel Xeon).", "r²SCAN single point (12 atoms, 392 k-points): 26 s on 16 vCPUs (Intel Xeon).", "Together these used 19 vCPU-minutes."]}}